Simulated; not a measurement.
{"formula": "RaCe2EuO6", "space_group": "Pmc2_1", "property": "electric field gradients and quadrupole couplings", "method": {"name": "r²SCAN", "program": "dft", "known_error": "In our tests on 74 crystals, none a known magnet or with a U, 83 quadrupole couplings lay typically 10% from the measured ones, but small ones can be far off, and in four salts with nearly degenerate d orbitals Fe's Mössbauer splittings were mostly 1.6 to 3 times too large."}, "notes": ["The gradients are for atoms at rest. Vzz is the tensor's principal value of largest size. A coupling is the size of eQVzz/h, for the isotope's tabulated quadrupole moment Q (Stone, IAEA, INDC(NDS)-0833, 2021). A site's number counts its element's sites in the structure's order.", "Spin–orbit coupling is left out, which can move the gradients at and beside Ce and Eu. In our tests it moved some heavy elements' by next to nothing, and Bi's in Bi₂Se₃ by over half.", "We haven't compared a gradient at Ra with measurement, so the known error doesn't cover it.", "The gradients are those of the magnetic state, whose order, uneven filling of the orbitals or slight distortion can give a site a gradient or an asymmetry that the structure's symmetry forbids. Where it makes a site's atoms differ, the largest is given. An NQR line leaves out the hyperfine field of that order, which would split it.", "The remaining notes are on the crystal's structure and ground state.", "Rough estimates, from structures that learned potentials relaxed, put some other structures of this formula higher, and DFT didn't calculate them.", "Nearly all the compounds of Ra from which the hull is built are copies of like elements' compounds, so a missing competing phase is likelier than usual.", "r²SCAN leaves the 4f electron of trivalent Ce at the Fermi level, which can make an insulator a metal. A partly filled 4f shell has several states in r²SCAN, and a calculation can end in one that is up to 0.1 eV per atom above the lowest. r²SCAN can make the volume of a compound of divalent Eu 5% too small.", "The ground state's two gaps alone don't show whether spin–orbit coupling has inverted the bands.", "r²SCAN can choose the wrong magnetic order in a metal."], "caution": "Some of these results are doubtful; see the notes after them.", "structure": {"cell": {"a": 8.827, "b": 6.076, "c": 6.215}, "sites": [["Ra", "2a", 0, 0.2437, 0], ["Ce", "4c", 0.2624, 0.2459, 0.4697], ["Eu", "2b", 0.5, 0.2593, 0.9164], ["O", "2a", 0, 0.3043, 0.4618], ["O", "2b", 0.5, 0.1277, 0.5251], ["O", "4c", 0.2298, 0.0642, 0.7855], ["O", "4c", 0.323, 0.4551, 0.1754]], "relaxed_in": "r²SCAN", "starting_structure": "a guess, made by putting other elements into another crystal's structure, with its cell estimated from like compounds, by learned potentials and a fit to DFT's volumes"}, "values": {"sites": {"Ra": {"Vzz_1e21_V_per_m2": -18.9, "asymmetry": 0.94}, "Ce": {"Vzz_1e21_V_per_m2": null}, "Eu": {"Vzz_1e21_V_per_m2": null}, "O1": {"Vzz_1e21_V_per_m2": -1.0, "asymmetry": 0.85, "Vzz_axis": "along a (towards a neighbouring Ce)", "isotope": "17O", "quadrupole_coupling_size_MHz": 0.617, "highest_NQR_line_MHz": 0.167}, "O2": {"Vzz_1e21_V_per_m2": 0.98, "asymmetry": 0.59, "Vzz_axis": "at 84° to its shortest bond (to Ce)", "isotope": "17O", "quadrupole_coupling_size_MHz": 0.609, "highest_NQR_line_MHz": 0.173}, "O3": {"Vzz_1e21_V_per_m2": 1.87, "asymmetry": 0.36, "Vzz_axis": "at 83° to its shortest bond (to Ce)", "isotope": "17O", "quadrupole_coupling_size_MHz": 1.16, "highest_NQR_line_MHz": 0.339}, "O4": {"Vzz_1e21_V_per_m2": -1.21, "asymmetry": 0.83, "Vzz_axis": "at 20° to its shortest bond (to Ce)", "isotope": "17O", "quadrupole_coupling_size_MHz": 0.749, "highest_NQR_line_MHz": 0.204}}}, "ground_state": {"method": "r²SCAN", "program": "dft", "energy_above_hull_meV_per_atom": 47, "magnetic_order": "ferromagnetic", "kind_of_order_is_decided_in_this_method": false}, "notes_on_the_results": {"notes": ["In 10²¹ V/m², Vzz comes out as −3.33 (asymmetry 0.83) at Ce. That isn't given as a value, since the f shell may be partly filled, and this calculation can't be relied on for which of its orbitals are filled.", "In 10²¹ V/m², Vzz comes out as −9.19 (asymmetry 0.14) at Eu. That isn't given as a value, since the f shell isn't half full, and this calculation can't be relied on for which of its orbitals are filled.", "By Löwdin's projections, O1's p orbital along the axis of Vzz holds 1.61 electrons, and the two across it 1.65 each on average; O3's p orbital along the axis of Vzz holds 1.63 electrons, and the two across it 1.62 each on average; O4's p orbital along the axis of Vzz holds 1.59 electrons, and the two across it 1.64 each on average. These counts move charge from anions to cations, so they compare only between sites with like neighbours, and to about 0.03 electron. In our tests an imbalance of under 0.2 electron followed the gradient poorly.", "At Ra, a coarser mesh of k-points may change the gradient by up to a quarter, or by 0.04 × 10²¹ V/m² where it is small.", "Where the asymmetry is near 1, Vzz's sign and axis say little.", "The remaining notes are on the crystal's structure and ground state.", "The magnetic order is undecided, since the lowest states are too close to rank with confidence.", "r²SCAN puts europium's filled 4f states too high, which often closes a gap, and then makes its magnetic order unreliable. In that functional the crystal's electrons nearly fill whole bands, so the real one may well be a semiconductor."]}, "run_times": {"this_property": ["r²SCAN single point with electric field gradients (20 atoms, 560 k-points, spin-polarised): 7.4 min on 32 vCPUs (AMD EPYC).", "r²SCAN single point with electric field gradients (20 atoms, 280 k-points, spin-polarised): 16 min on 16 vCPUs (Intel Xeon).", "r²SCAN single point (20 atoms, 256 k-points, spin-polarised): 30 min on 16 vCPUs (Intel Xeon).", "Together these used 16 vCPU-hours."]}}